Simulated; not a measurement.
{"formula": "Y8CP3S4", "space_group": "R-3m", "property": "relaxed structure and formation energy", "method": {"name": "r²SCAN", "program": "dft", "known_error": "On compounds other than oxides and halides in our tests, it missed measured formation enthalpies by 0.06 eV per atom and volumes by 1.6% on average. Its competing phases and elements may have used any of our builds. Put on one zero, their energies agreed within 0.13 meV per atom in nine of ten, but about one magnetic run in fifty ended in another state."}, "notes": ["A learned potential took the relaxation's first steps, and DFT finished it. No distortion of lower symmetry was looked for, except any that an order of spins or orbitals brings, so the crystal may be unstable against one.", "The hull is built from a list of measured and predicted phases of these elements, in the same method. Most of those were relaxed by a learned potential and then loosely by DFT, which in a few left the potential's cell as it was.", "In our tests the cohesive energies of 22 transition metals missed by 0.4 eV per atom on average, and a compound carries its elements' errors in proportion.", "The states at the Fermi level are averaged over about 0.1 eV.", "A label such as Y1 counts that element's sites, in the structure's order.", "Our list of phases has no other structure of this formula, so none was compared."], "values": {"formation_energy_eV_per_atom": -1.979, "energy_above_hull_meV_per_atom": 23, "cohesive_energy_eV_per_atom": 5.89, "band_gap_eV": 0.0, "states_at_fermi_level_per_eV_per_atom": 0.29, "unenhanced_sommerfeld_coefficient_mJ_per_K2_per_mol_of_atoms": 0.69, "density_g_per_cm3": 4.59, "volume_Å3_per_atom": 21.36, "magnetic_order": "none", "dimensions_of_bonding": 3, "is_polar": false, "nearest_neighbours_Å": {"Y–C": 2.59, "Y–P": 2.75, "Y–S": 2.8}, "neighbours": {"Y1": "3 P at 2.75 Å and 3 S at 2.80 Å [YP₃S₃ octahedron]", "Y2": "1 C at 2.59 Å, 2 P at 2.76 Å, 3 S (2 at 2.80 and 1 at 2.96 Å) and 4 Y (2 at 3.64 and 2 at 3.69 Å) [YCP₂S₃ octahedron, angles 86 to 94°]", "C": "6 Y at 2.59 Å", "P": "6 Y (2 at 2.75 and 4 at 2.76 Å)", "S1": "6 Y at 2.96 Å", "S2": "6 Y at 2.80 Å"}, "lowest_mixture_of_other_formulas": [{"formula": "Y3CS2", "space_group": "C2/m", "share_of_atoms": 0.375, "formation_energy_eV_per_atom": -1.829, "structure_is_by_analogy": true}, {"formula": "Y3P2S", "space_group": "Immm", "share_of_atoms": 0.375, "formation_energy_eV_per_atom": -2.08, "structure_is_from": "OQMD"}, {"formula": "Y2PS", "space_group": "R-3m", "share_of_atoms": 0.25, "formation_energy_eV_per_atom": -2.142, "structure_is_from": "the Materials Project"}], "energy_above_that_mixture_meV_per_atom": 23}, "structure": {"cell": {"a": 7.835, "c": 19.286}, "sites": [["Y", "6c", 0, 0, 0.2526], ["Y", "18h", 0.1571, 0.8429, 0.0764], ["C", "3a", 0, 0, 0], ["P", "9e", 0.5, 0, 0], ["S", "3b", 0, 0, 0.5], ["S", "9d", 0.5, 0, 0.5]], "relaxed_in": "r²SCAN", "before_relaxation": {"source": "a calculated one from the Alexandria database", "space_group": "R-3m", "cell": {"a": 7.845, "c": 19.331}, "sites": [["Y", "6c", 0, 0, 0.2526], ["Y", "18h", 0.157, 0.843, 0.0763], ["C", "3a", 0, 0, 0], ["P", "9e", 0.5, 0, 0], ["S", "3b", 0, 0, 0.5], ["S", "9d", 0.5, 0, 0.5]]}}, "notes_on_the_results": {"notes": ["Through its 3 P and 3 S, Y1 shares edges with 12 Y, and corners with 6 Y (Y–P/S–Y 180°). Through its 1 C, 2 P and 3 S, Y2 shares edges with 12 Y, and corners with 6 Y (Y–C/P/S–Y 180°).", "The formation energy is relative to hcp Y (ferromagnetic in r²SCAN, unlike the real metal; the moments lower that metal by about 40 meV per Y atom), graphite, black P (measured enthalpies usually start from red P or else from white P, which lies higher) and orthorhombic S₈.", "No lower state came from starting with parallel spins."]}, "run_times": {"relaxation_and_ground_state": ["The learned potential PET-MAD, first guess at the structure, which DFT may not use (16 atoms): 10 s on 4 vCPUs (AMD EPYC).", "r²SCAN single point, 4 runs (16 atoms): from 10 s (98 k-points, light settings) to 15 s (98 k-points, spin-polarised, light settings) on 4 vCPUs (AMD EPYC), summing to 55 s.", "r²SCAN single point (16 atoms, 9×9×9 k-mesh): 16 s on 16 vCPUs (AMD EPYC).", "r²SCAN relaxation (16 atoms, 5×5×5 k-mesh, 5 steps): 11 s on 16 vCPUs (AMD EPYC).", "r²SCAN single point with band energies (16 atoms, 5×5×5 k-mesh, bands at 101 k-points): 14 s on 16 vCPUs (AMD EPYC).", "Together these used 15 vCPU-minutes."]}}